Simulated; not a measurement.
{"series": "Loss of NH3 from Hf(NH3)Z4 as a neutral molecule, in the gas", "what_changes": "the ligand Z, which stays", "about": "These values are gathered from the members' own records, and the series may have further members that aren't given here. A pair of members is compared in the methods that have both. The methods disagree on it if two put it in opposite orders, each by more than any stated margin, and it's otherwise too close to tell if one is within that margin. Signs are counted likewise. A percentage is null where the mean size is within the margin. Agreement between methods doesn't show that they're right.", "quantities": [{"quantity": "the reaction's enthalpy at 298 K, in kJ/mol", "methods_and_checks": ["Single points, in Gaussian bases, on PBE0-D3(BJ) structures, with shared vibrational and spin–orbit terms. CCSD(T) is in a triple-zeta basis, with MP2's correction to quadruple zeta. A member may never have been made. The check that follows covers only the members that are marked as within it. On 25 measured binding enthalpies of neutral ligands (mostly CO on transition metals, and amines and ethers on group 13), ωB97M-V is off by a mean of 13 kJ/mol (12%), and misses the marks that were set beforehand."], "members": [{"member": "HfF4(NH3) (Z = F)", "ωB97M-V": 99.8, "PBE0-D3(BJ)": 95.7, "r²SCAN-D4": 97.7, "ωB97M(2)": 100.8, "CCSD(T)": 99.3}, {"member": "HfCl4(NH3) (Z = Cl)", "ωB97M-V": 96.1, "PBE0-D3(BJ)": 93.2, "r²SCAN-D4": 92.0, "ωB97M(2)": 96.5, "CCSD(T)": 94.8}, {"member": "Hf(NMe2)4(NH3) (Z = NMe2, dimethylamido)", "ωB97M-V": 44.2, "PBE0-D3(BJ)": 40.5, "r²SCAN-D4": 40.9, "ωB97M(2)": 42.8, "CCSD(T)": 43.4}, {"member": "Hf(OMe)4(NH3) (Z = OMe, methoxo)", "ωB97M-V": 60.0, "PBE0-D3(BJ)": 55.9, "r²SCAN-D4": 59.6, "ωB97M(2)": 60.0, "CCSD(T)": 57.6}], "agreement": {"margin": 4.0, "all methods": {"on_each_member's_sign": {"agree": 4, "disagree": 0}, "on_each_pair's_order": {"agree": 5, "disagree": 0, "too_close_to_tell": 1}}, "PBE0-D3(BJ) against ωB97M-V": {"on_each_member's_sign": {"agree": 4, "disagree": 0}, "on_each_pair's_order": {"agree": 5, "disagree": 0, "too_close_to_tell": 1}, "mean_difference": -3.7, "mean_absolute_difference_as_percent_of_the_mean_size": 4.9, "mean_absolute_difference_in_changes_between_members_as_percent_of_their_mean_size": 2.0}, "r²SCAN-D4 against ωB97M-V": {"on_each_member's_sign": {"agree": 4, "disagree": 0}, "on_each_pair's_order": {"agree": 5, "disagree": 0, "too_close_to_tell": 1}, "mean_difference": -2.47, "mean_absolute_difference_as_percent_of_the_mean_size": 3.3, "mean_absolute_difference_in_changes_between_members_as_percent_of_their_mean_size": 6.1}, "ωB97M(2) against ωB97M-V": {"on_each_member's_sign": {"agree": 4, "disagree": 0}, "on_each_pair's_order": {"agree": 5, "disagree": 0, "too_close_to_tell": 1}, "mean_difference": 0.0, "mean_absolute_difference_as_percent_of_the_mean_size": 0.9, "mean_absolute_difference_in_changes_between_members_as_percent_of_their_mean_size": 3.7}, "CCSD(T) against ωB97M-V": {"on_each_member's_sign": {"agree": 4, "disagree": 0}, "on_each_pair's_order": {"agree": 5, "disagree": 0, "too_close_to_tell": 1}, "mean_difference": -1.25, "mean_absolute_difference_as_percent_of_the_mean_size": 1.7, "mean_absolute_difference_in_changes_between_members_as_percent_of_their_mean_size": 3.1}}}, {"quantity": "the length of the bond that breaks, in Å", "methods_and_checks": ["Relaxed in PBE0-D3(BJ), in the DFT code. On 33 measured gas-phase bond lengths, PBE0-D3(BJ) is off by a mean of 0.009 Å (0.5%), and passes the marks that were set beforehand."], "members": [{"member": "HfF4(NH3) (Z = F)", "PBE0-D3(BJ)": 2.424}, {"member": "HfCl4(NH3) (Z = Cl)", "PBE0-D3(BJ)": 2.39}, {"member": "Hf(NMe2)4(NH3) (Z = NMe2, dimethylamido)", "PBE0-D3(BJ)": 2.517}, {"member": "Hf(OMe)4(NH3) (Z = OMe, methoxo)", "PBE0-D3(BJ)": 2.415}]}]}